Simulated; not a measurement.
{"formula": "CeCr6S8", "space_group": "R-3", "property": "electric field gradients and quadrupole couplings", "method": {"name": "r²SCAN", "program": "dft", "known_error": "In our tests on 74 crystals, none a known magnet or with a U, 83 quadrupole couplings lay typically 10% from the measured ones, but small ones can be far off, and in four salts with nearly degenerate d orbitals Fe's Mössbauer splittings were mostly 1.6 to 3 times too large."}, "notes": ["The gradients are for atoms at rest. Vzz is the tensor's principal value of largest size. A coupling is the size of eQVzz/h, for the isotope's tabulated quadrupole moment Q (Stone, IAEA, INDC(NDS)-0833, 2021). A site's number counts its element's sites in the structure's order.", "Spin–orbit coupling is left out, which can move the gradients at and beside Ce. In our tests it moved some heavy elements' by next to nothing, and Bi's in Bi₂Se₃ by over half.", "The remaining notes are on the crystal's structure and ground state.", "r²SCAN leaves the 4f electron of trivalent Ce at the Fermi level, which can make an insulator a metal. A partly filled 4f shell has several states in r²SCAN, and a calculation can end in one that is up to 0.1 eV per atom above the lowest.", "r²SCAN can give a metal moments that are too large, or that the real one lacks, and can choose the wrong order.", "r²SCAN's large moments on Cr made several metals' volumes over 5% too large in our tests.", "r²SCAN puts the magnetic metals Cr, Fe and Co too low in energy beside many of their compounds, so this crystal's energy above the hull may be too high."], "caution": "Some of these results are doubtful; see the notes after them.", "structure": {"cell": {"a": 9.181, "c": 11.348}, "sites": [["Ce", "3a", 0, 0, 0], ["Cr", "18f", 0.0219, 0.194, 0.3932], ["S", "6c", 0, 0, 0.2502], ["S", "18f", 0.0147, 0.3904, 0.2506]], "relaxed_in": "r²SCAN", "starting_structure": "a guess, made by putting other elements into another crystal's structure, and relaxing or resizing it with learned potentials"}, "values": {"sites": {"Ce": {"Vzz_1e21_V_per_m2": null}, "Cr": {"Vzz_1e21_V_per_m2": -2.47, "asymmetry": 0.23, "isotope": "53Cr", "quadrupole_coupling_size_MHz": 8.96, "highest_NQR_line_MHz": 4.52}, "S1": {"Vzz_1e21_V_per_m2": 1.79, "asymmetry": 0.65, "Vzz_axis": "along c", "isotope": "33S", "quadrupole_coupling_size_MHz": 3.0, "highest_NQR_line_MHz": 1.6}, "S2": {"Vzz_1e21_V_per_m2": -3.27, "asymmetry": 0.63, "isotope": "33S", "quadrupole_coupling_size_MHz": 5.49, "highest_NQR_line_MHz": 2.92}}}, "ground_state": {"method": "r²SCAN", "program": "dft", "energy_above_hull_meV_per_atom": 41, "magnetic_order": "antiferromagnetic"}, "notes_on_the_results": {"notes": ["In 10²¹ V/m², Vzz comes out as −12.8 (asymmetry 0.15) at Ce. That isn't given as a value, since the f shell may be partly filled, and this calculation can't be relied on for which of its orbitals are filled.", "At Cr, a coarser mesh of k-points may change the gradient by up to a quarter, or by 0.04 × 10²¹ V/m² where it is small.", "The gradients are those of the magnetic state, whose order, uneven filling of the orbitals or slight distortion can give a site a gradient or an asymmetry that the structure's symmetry forbids. Where it makes a site's atoms differ, the largest is given. Vzz runs from ±2.24 to 3.27 at S2 and from −2.47 to +1.91 at Cr. An NQR line leaves out the hyperfine field of that order, which would split it.", "The remaining notes are on the crystal's structure and ground state.", "In its magnetic order, a distortion strains the crystal by up to 1.2% and shifts atoms by up to 0.08 Å, which is averaged out in the structure that is given.", "The ground state's bands, in r²SCAN, touch or overlap only slightly, and that functional can close a real gap."]}, "run_times": {"this_property": ["r²SCAN single point with electric field gradients, with its SCF unconverged, 5 runs (30 atoms, spin-polarised): from 13 min (5×5×5 k-mesh) to 70 min (6×6×6 k-mesh) on 16 vCPUs (AMD EPYC), summing to 2.7 h.", "r²SCAN single point with electric field gradients, 3 runs (30 atoms, spin-polarised): from 53 min (5×5×5 k-mesh) to 3.0 h (6×6×6 k-mesh) on 32 vCPUs (Intel Xeon), summing to 5.3 h.", "r²SCAN single point, with its SCF unconverged (30 atoms, 6×6×6 k-mesh, spin-polarised): 49 min on 16 vCPUs (Intel Xeon).", "r²SCAN single point (30 atoms, 6×6×6 k-mesh, spin-polarised): 2.7 h on 32 vCPUs (Intel Xeon).", "Together these used 313 vCPU-hours."]}}